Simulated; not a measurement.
{"formula": "Cu5Au4Al", "space_group": "P-1", "property": "Mössbauer parameters", "of": {"nucleus": "197Au"}, "method": {"name": "r²SCAN", "program": "dft", "known_error": "Those of linear gold(I) were 11 to 38% too small, and those of square-planar gold(III) up to 1.9 mm/s off, most of all where the measured one is near zero."}, "notes": ["Spin–orbit coupling is left out, which can move the gradients at and beside Au. In our tests it moved some heavy elements' by next to nothing, and Bi's in Bi₂Se₃ by over half.", "Where the asymmetry is near 1, the signs and Vzz's axis say little."], "structure": {"cell": {"a": 4.591, "b": 5.393, "c": 6.223, "alpha": 76.39, "beta": 74.41, "gamma": 77.51}, "sites": [["Cu", "1a", 0, 0, 0], ["Cu", "2i", 0.2155, 0.2857, 0.6101], ["Cu", "2i", 0.4061, 0.0939, 0.1922], ["Au", "2i", 0.1886, 0.7976, 0.6149], ["Au", "2i", 0.3744, 0.6067, 0.2023], ["Al", "1c", 0, 0.5, 0]], "relaxed_in": "r²SCAN", "starting_structure": "a calculated one from the Alexandria database"}, "values": {"sites": {"Au1": {"isomer_shift_mm_per_s": null, "quadrupole_splitting_mm_per_s": 0.7, "Vzz_1e21_V_per_m2": 5.93, "asymmetry": 0.83, "Vzz_axis": "at 32° to its shortest bond (to Al)"}, "Au2": {"isomer_shift_mm_per_s": null, "quadrupole_splitting_mm_per_s": 0.43, "Vzz_1e21_V_per_m2": 3.82, "asymmetry": 0.67, "Vzz_axis": "at 47° to its shortest bond (to Al)"}}}, "ground_state": {"method": "r²SCAN", "program": "dft", "energy_above_hull_meV_per_atom": 10, "magnetic_order": "none"}, "notes_on_the_results": {"notes": ["The parameters are for atoms at rest. Velocities are for the γ ray of 77.3 keV. The splitting has the sign of eQVzz, for the ground level's tabulated quadrupole moment Q of +547 mb (Stone, IAEA, INDC(NDS)-0833, 2021). A site's number counts its element's sites in the structure's order.", "At Au1 the isomer shift comes out as +2.15 mm/s.", "At Au2 the isomer shift comes out as +2.19 mm/s.", "By Löwdin's projections in the DFT code, Au1's d orbitals hold 9.72 electrons, and dxy + dx²−y² − (dxz + dyz)/2 − dz² is +0.01, with z along the axis of Vzz; Au2's d orbitals hold 9.71 electrons, and dxy + dx²−y² − (dxz + dyz)/2 − dz² is +0.01, with z along the axis of Vzz. These counts move charge from anions to cations, so they compare only between sites with like neighbours, and to about 0.03 electron. A positive imbalance makes Vzz more positive, but uneven p orbitals, which aren't counted, often outweigh it.", "The isomer shift is against a source in Pt, from the density at the nucleus by a straight line that is fitted to the measured shifts of 12 sites. It misses those by nearly a fifth of their range, so the shift isn't given as a value."]}, "run_times": {"this_property": ["r²SCAN single point with electric field gradients (10 atoms, 2,772 k-points): 2.2 min on 16 vCPUs (Intel Xeon).", "r²SCAN single point with electric field gradients on a coarser k-mesh as a check (10 atoms, 1,350 k-points): 2.2 min on 16 vCPUs (Intel Xeon).", "r²SCAN single point (10 atoms, 672 k-points): 43 s on 16 vCPUs (AMD EPYC).", "Together these used 83 vCPU-minutes."]}}